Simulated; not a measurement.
{"formula": "EuBi2", "space_group": "I4_1/amd", "property": "plasma frequency and Fermi velocity", "method": {"name": "r²SCAN+rVV10", "program": "The DFT code and BoltzTraP2 26.3.1", "known_error": "In our tests on 28 metals, its plasma frequencies missed the measured ones by 13% in the median and were mostly too high, most of all in the magnets Fe and FeSn, at 1.7 and 2.6 times the measured."}, "notes": ["BoltzTraP2 interpolated the bands from 1003 irreducible k-points. The sums over the Fermi surface are at 300 K, without spin–orbit coupling. The plasma frequency is Drude's, unscreened. All electrons are taken to have one mean free path λ, which isn't calculated. Correlations that make electrons heavier are left out.", "These are the figures of the magnetic order that is given, and can change much with that order.", "The remaining notes are on the crystal's structure and ground state.", "A real form can lie above another if it is made at high pressure or temperature. DFT can also misrank two forms, as r²SCAN puts rutile above anatase, and hcp Co above bcc.", "r²SCAN puts Eu's filled 4f levels too high, which narrows the gap of a compound of divalent Eu or closes it, and its volume can be 5% too small."], "caution": "The crystal's structure or ground state is in some doubt; see the notes after the results.", "values": {"plasma_frequency_eV": 3.2, "rms_fermi_velocity_1e5_m_per_s": 5.36, "resistivity_times_mean_free_path_1e-16_ohm_m2": 28.7, "lowest_plasma_frequency_eV": 1.34, "highest_plasma_frequency_eV": 3.81, "resistivity_times_mean_free_path_along_best_axis_1e-16_ohm_m2": 21.2, "resistivity_times_mean_free_path_along_worst_axis_1e-16_ohm_m2": 99.1}, "structure": {"origin_choice": 2, "cell": {"a": 4.675, "c": 34.303}, "sites": [["Eu", "8e", 0, 0.25, 0.3016], ["Bi", "8e", 0, 0.25, 0.1229], ["Bi", "8e", 0, 0.25, 0.7817]], "relaxed_in": "r²SCAN+rVV10", "starting_structure": "a calculated one from the Materials Project"}, "ground_state": {"method": "r²SCAN+rVV10", "program": "dft", "energy_above_hull_meV_per_atom": 9, "magnetic_order": "antiferromagnetic"}, "notes_on_the_results": {"notes": ["The plasma frequency is 3.81 eV in the ab plane and 1.34 along c, with a root mean square of 3.20. On their own k-mesh, these sums have 0.43 states per eV and atom at the Fermi level.", "The resistivity times λ is 21.2 × 10⁻¹⁶ Ω m² in the ab plane and 99.1 along c, with a harmonic mean of 28.7.", "The remaining notes are on the crystal's structure and ground state.", "The crystal lies 9 meV per atom above another structure of this formula, one from the Materials Project in space group Cmcm.", "r²SCAN+rVV10 can choose the wrong magnetic order in a metal."]}, "run_times": {"this_property": ["r²SCAN+rVV10 single point with band energies, 10 runs (12 atoms, 256 k-points, spin-polarised): from 35 s (bands at 30 k-points) to 3.3 min (bands at 320 k-points) on 16 vCPUs, summing to 22 min.", "BoltzTraP2, band interpolation and Boltzmann transport, 5 runs (12 atoms, 32 bands): from 10 s (30 irreducible k-points) to 30 s (1,003 irreducible k-points) on 4 vCPUs (AMD EPYC), summing to 90 s.", "Together these used 6.1 vCPU-hours."]}}